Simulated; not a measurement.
{"series": "Permittivity and gap: Ruddlesden–Popper Sr₄Ti₃O₁₀ with n times 1 Hf for Ti, in the lowest arrangement found, stress-free", "what_changes": "the share", "about": "These values are gathered from the members' own records, and the series may have further members that aren't given here. A pair of members is compared in the methods that have both. The methods disagree on it if two put it in opposite orders, each by more than any stated margin, and it's otherwise too close to tell if one is within that margin. Signs are counted likewise. A percentage is null where the mean size is within the margin. Agreement between methods doesn't show that they're right.", "quantities": [{"quantity": "1000 over the mean static permittivity", "methods_and_checks": [{"for": ["n = 0"], "about": "DFT in VASP at 0 K, in small ordered cells, from structures that the learned potential PET-MAD proposed. Each functional has its own relaxations. A ferroelectric cell's permittivity is that of one frozen domain. So a dopant or strain that makes it more polar can lower it here, and yet raise it at room temperature, by bringing the Curie point nearer. No such permittivity has a check against measurements. Of the checks against measurements that bear on such cells, r²SCAN+rVV10 passed 2 and missed 2, as the members' records say."}, {"for": ["n = 1 in 2 formula units, Sr₈Ti₅HfO₂₀", "n = 2 in 2 formula units, Sr₈Ti₄Hf₂O₂₀"], "about": "DFT in VASP at 0 K, in small ordered cells, from structures that the learned potential PET-MAD proposed. Each functional has its own relaxations. A ferroelectric cell's permittivity is that of one frozen domain. So a dopant or strain that makes it more polar can lower it here, and yet raise it at room temperature, by bringing the Curie point nearer. No such permittivity has a check against measurements. Of the checks against measurements that bear on such cells, r²SCAN+rVV10 passed 2 and missed 3, as the members' records say. It missed the check of changes with doping and alloying. A doped cell is one arrangement in one shape of cell, either of which can decide the sign of a change."}], "members": [{"member": "n = 0", "note": "Its own record lists a doubt.", "r²SCAN+rVV10": 5.4, "PBEsol": 2.0, "LDA": 6.7}, {"member": "n = 1 in 2 formula units, Sr₈Ti₅HfO₂₀", "r²SCAN+rVV10": 8.3, "PBEsol": 6.0, "LDA": 10.7}, {"member": "n = 2 in 2 formula units, Sr₈Ti₄Hf₂O₂₀", "note": "As the cell repeats, its added Hf atoms form endless sheets of sites under 4 Å apart. Its own record lists a doubt.", "r²SCAN+rVV10": 2.5, "PBEsol": 14.0, "LDA": 9.2}], "agreement": {"margin": 0.3, "all methods": {"on_each_member's_sign": {"agree": 3, "disagree": 0}, "on_each_pair's_order": {"agree": 1, "disagree": 2}}, "PBEsol against r²SCAN+rVV10": {"on_each_member's_sign": {"agree": 3, "disagree": 0}, "on_each_pair's_order": {"agree": 1, "disagree": 2}, "mean_difference": 1.93, "mean_absolute_difference_as_percent_of_the_mean_size": 106.2, "mean_absolute_difference_in_changes_between_members_as_percent_of_their_mean_size": 256.9}, "LDA against r²SCAN+rVV10": {"on_each_member's_sign": {"agree": 3, "disagree": 0}, "on_each_pair's_order": {"agree": 2, "disagree": 1}, "mean_difference": 3.47, "mean_absolute_difference_as_percent_of_the_mean_size": 64.2, "mean_absolute_difference_in_changes_between_members_as_percent_of_their_mean_size": 93.1}}}, {"quantity": "the permittivity between fields of ±1 MV/cm along the most polarisable axis", "methods_and_checks": [{"for": ["n = 0"], "about": "DFT in VASP at 0 K, in small ordered cells, from structures that the learned potential PET-MAD proposed. Each functional has its own relaxations. Of the checks against measurements that bear on such cells, r²SCAN+rVV10 passed none and missed 1, as the members' records say."}, {"for": ["n = 1 in 2 formula units, Sr₈Ti₅HfO₂₀", "n = 2 in 2 formula units, Sr₈Ti₄Hf₂O₂₀"], "about": "DFT in VASP at 0 K, in small ordered cells, from structures that the learned potential PET-MAD proposed. Each functional has its own relaxations. Of the checks against measurements that bear on such cells, r²SCAN+rVV10 passed none and missed 1, as the members' records say. A doped cell is one arrangement in one shape of cell, either of which can decide the sign of a change."}], "members": [{"member": "n = 0", "note": "Its own record lists a doubt.", "r²SCAN+rVV10": 147.0, "PBEsol": 172.0, "LDA": 135.0}, {"member": "n = 1 in 2 formula units, Sr₈Ti₅HfO₂₀", "r²SCAN+rVV10": 112.0, "PBEsol": 132.0, "LDA": 102.0}, {"member": "n = 2 in 2 formula units, Sr₈Ti₄Hf₂O₂₀", "note": "As the cell repeats, its added Hf atoms form endless sheets of sites under 4 Å apart. The field switches it in PBEsol. Its own record lists a doubt.", "r²SCAN+rVV10": 137.0, "PBEsol": 157.0, "LDA": 125.0}], "agreement": {"margin": 4.0, "all methods": {"on_each_member's_sign": {"agree": 3, "disagree": 0}, "on_each_pair's_order": {"agree": 3, "disagree": 0}}, "PBEsol against r²SCAN+rVV10": {"on_each_member's_sign": {"agree": 3, "disagree": 0}, "on_each_pair's_order": {"agree": 3, "disagree": 0}, "mean_difference": 21.7, "mean_absolute_difference_as_percent_of_the_mean_size": 16.4, "mean_absolute_difference_in_changes_between_members_as_percent_of_their_mean_size": 14.3}, "LDA against r²SCAN+rVV10": {"on_each_member's_sign": {"agree": 3, "disagree": 0}, "on_each_pair's_order": {"agree": 3, "disagree": 0}, "mean_difference": -11.3, "mean_absolute_difference_as_percent_of_the_mean_size": 8.6, "mean_absolute_difference_in_changes_between_members_as_percent_of_their_mean_size": 5.7}}}, {"quantity": "the gap, in eV", "methods_and_checks": [{"for": ["n = 0"], "about": "DFT in VASP at 0 K, in small ordered cells, from structures that the learned potential PET-MAD proposed. Each functional has its own relaxations, but for the hybrids and any G₀W₀, which are on the r²SCAN+rVV10 structures. Of the checks against measurements that bear on such cells, HSE06 passed 1 and missed none, as the members' records say."}, {"for": ["n = 1 in 2 formula units, Sr₈Ti₅HfO₂₀", "n = 2 in 2 formula units, Sr₈Ti₄Hf₂O₂₀"], "about": "DFT in VASP at 0 K, in small ordered cells, from structures that the learned potential PET-MAD proposed. Each functional has its own relaxations, but for the hybrids and any G₀W₀, which are on the r²SCAN+rVV10 structures. Of the checks against measurements that bear on such cells, HSE06 passed 1 and missed none, as the members' records say. A doped cell is one arrangement in one shape of cell, either of which can decide the sign of a change."}], "members": [{"member": "n = 0", "note": "Its own record lists a doubt.", "r²SCAN+rVV10": 2.27, "PBEsol": 1.87, "LDA": 1.88, "HSE06": 3.4, "dielectric-dependent hybrid": 3.45}, {"member": "n = 1 in 2 formula units, Sr₈Ti₅HfO₂₀", "r²SCAN+rVV10": 2.34, "PBEsol": 1.92, "LDA": 1.92, "HSE06": 3.46, "dielectric-dependent hybrid": 3.6}, {"member": "n = 2 in 2 formula units, Sr₈Ti₄Hf₂O₂₀", "note": "As the cell repeats, its added Hf atoms form endless sheets of sites under 4 Å apart. Its own record lists a doubt.", "r²SCAN+rVV10": 2.31, "PBEsol": 2.05, "LDA": 1.82, "HSE06": 3.47, "dielectric-dependent hybrid": 3.68}], "agreement": {"margin": 0.02, "all methods": {"on_each_member's_sign": {"agree": 3, "disagree": 0}, "on_each_pair's_order": {"agree": 1, "disagree": 2}}, "PBEsol against r²SCAN+rVV10": {"on_each_member's_sign": {"agree": 3, "disagree": 0}, "on_each_pair's_order": {"agree": 2, "disagree": 1}, "mean_difference": -0.36, "mean_absolute_difference_as_percent_of_the_mean_size": 15.6, "mean_absolute_difference_in_changes_between_members_as_percent_of_their_mean_size": 228.6}, "LDA against r²SCAN+rVV10": {"on_each_member's_sign": {"agree": 3, "disagree": 0}, "on_each_pair's_order": {"agree": 2, "disagree": 1}, "mean_difference": -0.433, "mean_absolute_difference_as_percent_of_the_mean_size": 18.8, "mean_absolute_difference_in_changes_between_members_as_percent_of_their_mean_size": 142.9}, "HSE06 against r²SCAN+rVV10": {"on_each_member's_sign": {"agree": 3, "disagree": 0}, "on_each_pair's_order": {"agree": 2, "disagree": 0, "too_close_to_tell": 1}, "mean_difference": 1.14, "mean_absolute_difference_as_percent_of_the_mean_size": 49.3, "mean_absolute_difference_in_changes_between_members_as_percent_of_their_mean_size": 57.1}, "dielectric-dependent hybrid against r²SCAN+rVV10": {"on_each_member's_sign": {"agree": 3, "disagree": 0}, "on_each_pair's_order": {"agree": 2, "disagree": 1}, "mean_difference": 1.27, "mean_absolute_difference_as_percent_of_the_mean_size": 55.1, "mean_absolute_difference_in_changes_between_members_as_percent_of_their_mean_size": 271.4}}}]}